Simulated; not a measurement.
{"formula": "ZrTe2", "space_group": "C2/m", "property": "plasma frequency and Fermi velocity", "method": {"name": "r²SCAN+rVV10", "program": "The DFT code and BoltzTraP2 26.3.1", "known_error": "In our tests on 28 metals, its plasma frequencies missed the measured ones by 13% in the median and were mostly too high, most of all in the magnets Fe and FeSn, at 1.7 and 2.6 times the measured."}, "notes": ["BoltzTraP2 interpolated the bands from 1530 irreducible k-points. The sums over the Fermi surface are at 300 K, without spin–orbit coupling. The plasma frequency is Drude's, unscreened. All electrons are taken to have one mean free path λ, which isn't calculated. Correlations that make electrons heavier are left out."], "caution": "Some of these results are doubtful; see the notes after them.", "structure": {"cell": {"a": 21.436, "b": 3.998, "c": 6.527, "beta": 90.92}, "sites": [["Zr", "2a", 0, 0, 0], ["Zr", "4i", 0.3291, 0, 0.4885], ["Te", "4i", 0.1145, 0, 0.7623], ["Te", "4i", 0.218, 0, 0.2342], ["Te", "4i", 0.4465, 0, 0.7371]], "relaxed_in": "r²SCAN+rVV10", "starting_structure": "a calculated one from the Open Quantum Materials Database"}, "values": {"plasma_frequency_eV": 0.76, "rms_fermi_velocity_1e5_m_per_s": 2.93, "resistivity_times_mean_free_path_1e-16_ohm_m2": 277, "lowest_plasma_frequency_eV": 0.56, "highest_plasma_frequency_eV": 0.94, "resistivity_times_mean_free_path_along_best_axis_1e-16_ohm_m2": 175, "resistivity_times_mean_free_path_along_worst_axis_1e-16_ohm_m2": 466}, "ground_state": {"method": "r²SCAN+rVV10", "program": "dft", "energy_above_hull_meV_per_atom": 80, "magnetic_order": "none"}, "notes_on_the_results": {"notes": ["The plasma frequency is 0.94 eV along b, 0.74 at 3° from c and 0.56 at 3° from the normal to the bc plane, with a root mean square of 0.76. On their own k-mesh, these sums have 0.080 states per eV and atom at the Fermi level.", "The resistivity times λ is 175 × 10⁻¹⁶ Ω m² along b, 338 at 13° from c and 466 at 13° from the normal to the bc plane, with a harmonic mean of 277.", "In this method it has few carriers, whose number rests on a slight overlap of the bands, so these figures are only rough.", "The remaining notes are on the crystal's structure and ground state.", "The crystal lies 80 meV per atom above another structure of this formula, one from the Materials Project in space group P-3m1.", "The ground state's bands, in r²SCAN+rVV10, touch or overlap only slightly, and that functional can close a real gap.", "Spin–orbit coupling takes the ground state's density of states at the Fermi level from 0.08 to 0.15 per eV per atom."]}, "run_times": {"this_property": ["r²SCAN+rVV10 single point with band energies, 7 runs (9 atoms, 160 k-points): from 9 s (bands at 82 k-points) to 39 s (bands at 1,530 k-points) on 16 vCPUs, summing to 2.3 min.", "BoltzTraP2, band interpolation and Boltzmann transport, 4 runs (9 atoms, 6 bands): from 2 s (82 irreducible k-points) to 11 s (1,530 irreducible k-points) on 4 vCPUs (AMD EPYC), summing to 18 s.", "Together these used 37 vCPU-minutes."]}}